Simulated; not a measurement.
{"formula": "SrMg2Ag3", "space_group": "P6/mmm", "property": "orbital make-up of the electronic states", "method": {"name": "r²SCAN, with Löwdin's projections of the states", "program": "our DFT code", "known_error": "In our tests on 61 crystals, our DFT code and VASP agreed within 0.05 eV on a centre and 1 point on a share nine times in ten, but another choice of orbitals often changes a share by 10 to 60% of itself, and typically moves a centre by 0.1 eV, or by 0.3 for an early metal's d and 0.7 for a metal's p."}, "notes": ["Our DFT code projects the states on free atoms' orbitals, made orthogonal by Löwdin's method, and our own script averages over energy, so counts and shares are approximate.", "A shell's centre is the mean energy of the middle 80% of its filled states, over all its element's atoms, and its marks are the means around their 10% and 90% points. Its count includes its share of the bonds, so a formally empty shell has one too.", "Energies are from the Fermi level, and states are counted down to −12 eV. A shell may have gaps between its marks, so its centre is a mean and needn't be a level. Weight in a distant band can pull a mark far out, and the centre too.", "Densities of states are of both spins, and are converged to about 5%, except beside narrow peaks and in dips. Those at the Fermi level are averaged over about 0.1 eV, so beside a steep edge they take in its tail.", "The empty d shell of Sr is projected on for the shares, and not for the counts.", "The d shell of Sr is wide enough to take in part of the neighbours' states, so its weight at the Fermi level can be too high."], "caution": "Some of these results are doubtful; see the notes after them.", "structure": {"cell": {"a": 5.953, "c": 4.452}, "sites": [["Sr", "1a", 0, 0, 0], ["Mg", "2c", "1/3", "2/3", 0], ["Ag", "3g", 0.5, 0, 0.5]], "relaxed_in": "r²SCAN", "starting_structure": "a calculated one from the Alexandria database"}, "values": {"filled_shells": {"Ag 4d": {"electrons_per_atom": 9.9, "centre_eV": -5.06, "lower_mark_eV": -5.8, "upper_mark_eV": -4.3}}, "states_at_the_fermi_level_per_eV_per_atom": 0.41, "mean_states_per_eV_per_atom_in_ranges_from_the_fermi_level": {"−1.5 to 0 eV": 0.37, "−0.3 to 0 eV": 0.39, "0 to 0.3 eV": 0.46, "0 to 1.5 eV": 0.44}, "shares_at_the_fermi_level_percent": {"Sr 4d": 29, "Ag 4d": 4, "the rest": 67}, "states_at_the_fermi_level_per_eV_per_atom_of_its_element": {"Sr 4d": 0.71, "Ag 4d": 0.033}}, "ground_state": {"method": "r²SCAN", "program": "our DFT code", "energy_above_hull_meV_per_atom": 47, "magnetic_order": "none"}, "notes_on_the_results": {"notes": ["Within 1.5 eV of the Fermi level the density of states, per eV and atom and averaged over about 0.1 eV, is highest (0.56) at +0.35 eV. Within 1.5 eV of the Fermi level it is lowest (0.29) at the lower end of that range.", "The rest of the states lies in shells that aren't named, such as most elements' outer s, or in no orbital, as between the atoms. At the Fermi level it is so large that the named shells are a poor description. Most metals' empty p shells aren't projected on, so their neighbours' counts and shares take in part of that weight."]}, "run_times": {"this_property": ["Our DFT code, r²SCAN single point with density of states, 2 runs (6 atoms, 392 k-points, 2,535-point k-mesh for the density of states): 24 to 29 s each on 4 vCPUs (AMD EPYC).", "Of these, the runs added for the analysis of the shells (methods run: r²SCAN) used 96 vCPU-seconds.", "Of these, the runs added for the analysis of the Fermi level (methods run: r²SCAN) used 1.9 vCPU-minutes.", "A calculation may also rest on runs that weren't added for it."]}}